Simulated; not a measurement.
{"formula": "Ba3Si6O9N4", "space_group": "P3", "property": "relaxed structure and formation energy", "method": {"name": "r²SCAN", "program": "dft", "known_error": "On oxides and halides in our tests, it missed measured formation enthalpies by 0.07 eV per atom and volumes by 1% on average. Its competing phases and elements may have used any of our builds. Put on one zero, their energies agreed within 0.13 meV per atom in nine of ten, but about one magnetic run in fifty ended in another state."}, "notes": ["A learned potential took the relaxation's first steps, and DFT finished it. No distortion of lower symmetry was looked for, except any that an order of spins or orbitals brings, so the crystal may be unstable against one.", "The hull is built from a list of measured and predicted phases of these elements, in the same method. Most of those were relaxed by a learned potential and then loosely by DFT, which in a few left the potential's cell as it was.", "A label such as Ba1 counts that element's sites, in the structure's order.", "The formation energy is relative to bcc Ba, diamond Si, O₂ molecules and N₂ molecules.", "Our list of phases has no other structure of this formula, so none was compared.", "The gap in r²SCAN is typically 20 to 30% too narrow, by our tests."], "values": {"formation_energy_eV_per_atom": -2.638, "energy_above_hull_meV_per_atom": 0, "cohesive_energy_eV_per_atom": 6.22, "band_gap_eV": 5.12, "gap_is_direct": false, "least_direct_gap_eV": 5.38, "density_g_per_cm3": 4.18, "volume_Å3_per_atom": 14.08, "magnetic_order": "none", "dimensions_of_bonding": 3, "is_polar": true, "nearest_neighbours_Å": {"Si–O": 1.6, "Si–N": 1.73, "Ba–O": 2.7}, "neighbours": {"Ba1": "6 O (3 at 2.70 and 3 at 2.84 Å) and 1 N at 3.17 Å [4 more N at 3.62 to 3.71 Å]", "Ba2": "9 O (3 at 2.71, 3 at 2.73 and 3 at 3.32 Å)", "Ba3": "6 O (3 at 2.70 and 3 at 2.82 Å) and 3 N at 3.42 Å", "Si1 and Si2": "2 O at 1.60 to 1.65 Å and 2 N at 1.73 to 1.76 Å [SiO₂N₂ tetrahedron, angles 103 to 115°]", "O1 and O3": "1 Si at 1.60 Å and 3 Ba at 2.70 to 2.84 Å", "O2": "2 Si at 1.65 Å (132° apart) and 1 Ba at 3.32 Å", "N1 and N2": "3 Si at 1.73 to 1.76 Å and 1 Ba at 3.17 to 3.42 Å"}, "shortest_distances_of_other_pairs_Å": {"Si–Si": 2.97, "Ba–Si": 3.61}, "lowest_mixture_of_other_formulas": [{"formula": "Ba3Si6O12N2", "space_group": "P-3", "share_of_atoms": 0.523, "formation_energy_eV_per_atom": -2.933, "structure_is_from": "the Materials Project"}, {"formula": "BaSi2O2N2", "space_group": "Pbcn", "share_of_atoms": 0.477, "formation_energy_eV_per_atom": -2.287, "structure_is_from": "the Materials Project"}], "energy_above_that_mixture_meV_per_atom": -14}, "structure": {"cell": {"a": 7.256, "c": 6.796}, "sites": [["Ba", "1a", 0, 0, 0], ["Ba", "1b", "1/3", "2/3", 0.1277], ["Ba", "1c", "2/3", "1/3", 0.1891], ["Si", "3d", 0.0403, 0.7868, 0.4843], ["Si", "3d", 0.451, 0.0738, 0.6962], ["O", "3d", 0.0097, 0.7205, 0.257], ["O", "3d", 0.1188, 0.4107, 0.5447], ["O", "3d", 0.3924, 0.016, 0.9226], ["N", "1a", 0, 0, 0.5333], ["N", "3d", 0.4251, 0.2942, 0.6319]], "relaxed_in": "r²SCAN", "before_relaxation": {"source": "a calculated one from the Materials Project", "space_group": "P3", "cell": {"a": 7.324, "c": 6.885}, "sites": [["Ba", "1a", 0, 0, 0], ["Ba", "1b", "1/3", "2/3", 0.1262], ["Ba", "1c", "2/3", "1/3", 0.1875], ["Si", "3d", 0.0397, 0.7867, 0.4845], ["Si", "3d", 0.4509, 0.0745, 0.6955], ["O", "3d", 0.0097, 0.7203, 0.2578], ["O", "3d", 0.118, 0.4096, 0.5446], ["O", "3d", 0.3924, 0.0163, 0.9213], ["N", "1a", 0, 0, 0.5337], ["N", "3d", 0.4254, 0.2947, 0.6314]]}}, "notes_on_the_results": {"notes": ["Through its 6 O and 1 N, Ba1 shares edges with 6 Ba, and corners with 9 Si. Through its 9 O, Ba2 shares edges with 6 Ba and 3 Si, and corners with 6 Si. Through its 6 O and 3 N, Ba3 shares edges with 6 Ba and 6 Si, and corners with 3 Si. Through its 2 O and 2 N, Si1 shares edges with 2 Ba, and corners with 2 Ba and 5 Si (Si–N/O–Si 116 to 132°). Through its 2 O and 2 N, Si2 shares an edge with 1 Ba, and corners with 4 Ba and 5 Si (Si–N/O–Si 119 to 132°).", "The relaxed crystal is itself among the listed phases, one from the Materials Project, and the Materials Project or the COD lists a sample in its space group.", "No moments survive from a start with parallel spins.", "The band gap is indirect, from a point near k = (0.33, 0.33, 0.27) to Γ. The least direct gap lies at Γ. Here k is in the reciprocal axes of the conventional cell."]}, "run_times": {"relaxation_and_ground_state": ["r²SCAN single point, 2 runs (22 atoms): 18 s (4×4×4 k-mesh, spin-polarised) and 26 s (150 k-points) on 4 vCPUs (Intel Xeon 6975P-C).", "r²SCAN relaxation (22 atoms, 4×4×4 k-mesh, 4 steps): 39 s on 4 vCPUs (Intel Xeon Platinum 8488C).", "r²SCAN single point with band energies, 3 runs (22 atoms, 4×4×4 k-mesh): from 26 s (bands at 7 k-points) to 39 s (bands at 18 k-points) on 4 vCPUs, summing to 1.7 min.", "Together these used 12 vCPU-minutes."]}}